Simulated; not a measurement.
{"material": "amorphous Si₀.₇Mg₀.₃O₁.₇ on GaN", "family": "amorphous insulators on GaN and silicon carbide", "design": {"channel": "GaN", "host": "Si", "guest": "Mg", "share": 0.3, "nitrogen": 0}, "what": "one periodic stack of amorphous Si₀.₇Mg₀.₃O₁.₇ and GaN(0001), with two interfaces", "formula": "Ga120Mg14H18N120O89Si33", "method": "Quenched from the melt with the learned potential PET-MAD, and partly relaxed in r²SCAN with the channel's inner planes held. The barriers use this stack's line-up, HSE06 edges for the channel, and dielectric-dependent PBE0 edges for the vibrating glass. The channel is two mirrored halves, whose backs are capped with hydrogen and face each other across a gap.", "check_against_measurements": {"summary": "Barriers for holes were compared with 18 photoemission values from three groups, mostly of simple oxides on GaN. A change of insulator within one group's values was 0.63 eV off, against 1.03 eV for predicting no change, but among the metal oxides alone it was hardly better than predicting no change. Barriers for electrons failed the same check (1.6 eV off, no better than no change), and oxynitrides, the interface's own dipole and the other properties are unchecked.", "properties": {"barrier for holes": {"bar": "missed, with an error in a change of 0.63 eV, where 0.5 was allowed and predicting no change gives 1.03", "least_change_taken_as_resolved": "0.65 eV"}}, "failed": {"barrier for electrons": "an error in a change of 1.63 eV, against a bar of 0.50 and 1.60 for predicting no change"}}, "known_limit": "Against 12 measured cases on GaN and SiC, ten of this method's conduction edges were within about 0.8 eV, as often high as low. MgO's was about 3 eV too low, and that of an oxide of Al and Ti 1.5 eV too high. So a change in the barrier for electrons between insulators was no better than predicting none.", "caveats": ["By our own rule, a cell is partly crystallised if its cations' strongest Bragg peak is over half a perfect crystal's. Glassy ones have 0.15 to 0.4 of it, and some lie between.", "The hybrid's gaps of these glasses can miss those of real films by about 2 eV either way. Silica's is 9.9 eV against a measured 8.9 (Afanas'ev and Stesmans, 2000), and MgO's barriers on GaN are 2.3 eV for holes and 0.1 for electrons, against a measured 1.2 and 2.8 (Supardan and colleagues, 2019)."], "against_photoemission": "This very pair wasn't compared. In the check's SiO₂ on GaN, the barrier for holes is within 0.1 eV of the median of 2 series of measurements (whose values span 1.2 eV). This design may miss by another amount.", "quench_ps": 13.8, "partly_crystallised": false, "strongest_bragg_peak_of_the_cations": 0.266, "barriers_ev": {"electrons": 4.229, "holes": 1.061}, "r2scan_gap_at_one_k_point_ev": 1.026, "largest_force_left_ev_angstrom": 0.048, "structure_from_learned_potential": {"lattice_angstrom": [[9.567, 5.524, 0.0], [-9.567, 5.524, 0.0], [0.0, 0.0, 47.178]], "sites_fractional": [["Ga", 0.004, 0.5005, 0.5969], ["Ga", 0.1657, 0.8324, 0.5931], ["Ga", 0.0005, 0.0001, 0.5894], ["Ga", 0.1665, 0.3339, 0.5952], ["Ga", 0.3421, 0.6726, 0.5973], ["Ga", 0.3348, 0.1631, 0.5953], ["Ga", 0.4952, 0.4949, 0.5959], ["Ga", 0.6665, 0.8394, 0.5932], ["Ga", 0.4971, 0.0019, 0.5939], ["Ga", 0.6667, 0.3314, 0.5973], ["Ga", 0.8262, 0.663, 0.5957], ["Ga", 0.8323, 0.1748, 0.5897], ["N", 0.1716, 0.6665, 0.5824], ["N", 0.3305, 1.0, 0.5793], ["N", 0.1683, 0.1661, 0.5815], ["N", 0.3329, 0.5012, 0.5824], ["N", 0.5017, 0.8373, 0.5805], ["N", 0.4997, 0.3317, 0.5819], ["N", 0.6605, 0.6677, 0.5819], ["N", 0.8348, 0.0025, 0.5805], ["N", 0.6606, 0.1679, 0.5796], ["N", 0.8352, 0.4998, 0.5829], ["N", 0.9933, 0.8292, 0.5813], ["N", 0.0049, 0.3376, 0.5802], ["Ga", 0.1678, 0.6659, 0.5406], ["Ga", 0.3334, 0.0006, 0.5391], ["Ga", 0.1688, 0.1681, 0.5393], ["Ga", 0.334, 0.501, 0.5405], ["Ga", 0.4992, 0.8336, 0.5395], ["Ga", 0.5005, 0.3329, 0.5404], ["Ga", 0.6653, 0.6662, 0.5401], ["Ga", 0.8325, 0.9997, 0.5385], ["Ga", 0.664, 0.1671, 0.539], ["Ga", 0.8335, 0.499, 0.5408], ["Ga", 0.999, 0.8313, 0.5392], ["Ga", 0.0021, 0.3355, 0.5393], ["N", 0.0, 0.5, 0.5261], ["N", 0.1667, 0.8333, 0.5261], ["N", 0.0, 0.0, 0.5261], ["N", 0.1667, 0.3333, 0.5261], ["N", 0.3333, 0.6667, 0.5261], ["N", 0.3333, 0.1667, 0.5261], ["N", 0.5, 0.5, 0.5261], ["N", 0.6667, 0.8333, 0.5261], ["N", 0.5, 0.0, 0.5261], ["N", 0.6667, 0.3333, 0.5261], ["N", 0.8333, 0.6667, 0.5261], ["N", 0.8333, 0.1667, 0.5261], ["Ga", 0.0, 0.5, 0.4846], ["Ga", 0.1667, 0.8333, 0.4846], ["Ga", 0.0, 0.0, 0.4846], ["Ga", 0.1667, 0.3333, 0.4846], ["Ga", 0.3333, 0.6667, 0.4846], ["Ga", 0.3333, 0.1667, 0.4846], ["Ga", 0.5, 0.5, 0.4846], ["Ga", 0.6667, 0.8333, 0.4846], ["Ga", 0.5, 0.0, 0.4846], ["Ga", 0.6667, 0.3333, 0.4846], ["Ga", 0.8333, 0.6667, 0.4846], ["Ga", 0.8333, 0.1667, 0.4846], ["N", 0.1667, 0.6667, 0.471], ["N", 0.3333, 1.0, 0.471], ["N", 0.1667, 0.1667, 0.471], ["N", 0.3333, 0.5, 0.471], ["N", 0.5, 0.8333, 0.471], ["N", 0.5, 0.3333, 0.471], ["N", 0.6667, 0.6667, 0.471], ["N", 0.8333, 1.0, 0.471], ["N", 0.6667, 0.1667, 0.471], ["N", 0.8333, 0.5, 0.471], ["N", 0.0, 0.8333, 0.471], ["N", 1.0, 0.3333, 0.471], ["Ga", 0.1667, 0.6667, 0.4296], ["Ga", 0.3333, 1.0, 0.4296], ["Ga", 0.1667, 0.1667, 0.4296], ["Ga", 0.3333, 0.5, 0.4296], ["Ga", 0.5, 0.8333, 0.4296], ["Ga", 0.5, 0.3333, 0.4296], ["Ga", 0.6667, 0.6667, 0.4296], ["Ga", 0.8333, 1.0, 0.4296], ["Ga", 0.6667, 0.1667, 0.4296], ["Ga", 0.8333, 0.5, 0.4296], ["Ga", 0.0, 0.8333, 0.4296], ["Ga", 1.0, 0.3333, 0.4296], ["N", 0.0, 0.5, 0.416], ["N", 0.1667, 0.8333, 0.416], ["N", 0.0, 0.0, 0.416], ["N", 0.1667, 0.3333, 0.416], ["N", 0.3333, 0.6667, 0.416], ["N", 0.3333, 0.1667, 0.416], ["N", 0.5, 0.5, 0.416], ["N", 0.6667, 0.8333, 0.416], ["N", 0.5, 0.0, 0.416], ["N", 0.6667, 0.3333, 0.416], ["N", 0.8333, 0.6667, 0.416], ["N", 0.8333, 0.1667, 0.416], ["Ga", 0.0, 0.5, 0.3745], ["Ga", 0.1667, 0.8333, 0.3745], ["Ga", 0.0, 0.0, 0.3745], ["Ga", 0.1667, 0.3333, 0.3745], ["Ga", 0.3333, 0.6667, 0.3745], ["Ga", 0.3333, 0.1667, 0.3745], ["Ga", 0.5, 0.5, 0.3745], ["Ga", 0.6667, 0.8333, 0.3745], ["Ga", 0.5, 0.0, 0.3745], ["Ga", 0.6667, 0.3333, 0.3745], ["Ga", 0.8333, 0.6667, 0.3745], ["Ga", 0.8333, 0.1667, 0.3745], ["N", 0.1667, 0.6667, 0.3609], ["N", 0.3333, 1.0, 0.3609], ["N", 0.1667, 0.1667, 0.3609], ["N", 0.3333, 0.5, 0.3609], ["N", 0.5, 0.8333, 0.3609], ["N", 0.5, 0.3333, 0.3609], ["N", 0.6667, 0.6667, 0.3609], ["N", 0.8333, 1.0, 0.3609], ["N", 0.6667, 0.1667, 0.3609], ["N", 0.8333, 0.5, 0.3609], ["N", 0.0, 0.8333, 0.3609], ["N", 1.0, 0.3333, 0.3609], ["H", 0.3333, 1.0, 0.3393], ["H", 0.1667, 0.1667, 0.3393], ["H", 0.3333, 0.5, 0.3393], ["H", 0.5, 0.8333, 0.3393], ["H", 0.6667, 0.6667, 0.3393], ["H", 0.6667, 0.1667, 0.3393], ["H", 0.8333, 0.5, 0.3393], ["H", 0.0, 0.8333, 0.3393], ["H", 1.0, 0.3333, 0.3393], ["Ga", 0.0032, 0.5024, 0.0027], ["Ga", 0.1688, 0.8367, 0.0015], ["Ga", 0.0053, 0.0084, 0.9941], ["Ga", 0.1723, 0.3402, 0.9989], ["Ga", 0.3354, 0.6672, 0.0033], ["Ga", 0.3416, 0.1661, 0.9934], ["Ga", 0.5069, 0.5052, 0.9972], ["Ga", 0.6703, 0.8347, 0.0072], ["Ga", 0.5056, 0.0045, 0.0043], ["Ga", 0.6691, 0.3357, 0.0015], ["Ga", 0.8406, 0.6701, 0.002], ["Ga", 0.8336, 0.1698, 0.0036], ["N", 0.168, 0.6698, 0.0153], ["N", 0.3351, 0.0019, 0.0136], ["N", 0.1726, 0.1707, 0.0095], ["N", 0.3395, 0.5, 0.0136], ["N", 0.5033, 0.8339, 0.015], ["N", 0.4995, 0.3354, 0.0116], ["N", 0.6721, 0.6684, 0.014], ["N", 0.8391, 0.0023, 0.0129], ["N", 0.67, 0.1705, 0.017], ["N", 0.8367, 0.501, 0.015], ["N", 0.0045, 0.8452, 0.0128], ["N", 0.005, 0.3362, 0.0141], ["Ga", 0.1664, 0.6674, 0.0561], ["Ga", 0.3328, 0.0014, 0.0549], ["Ga", 0.1682, 0.1667, 0.0528], ["Ga", 0.3343, 0.4986, 0.0549], ["Ga", 0.4993, 0.8333, 0.0567], ["Ga", 0.4984, 0.3326, 0.0537], ["Ga", 0.6665, 0.6643, 0.0559], ["Ga", 0.8367, 0.0015, 0.0556], ["Ga", 0.6672, 0.1679, 0.0569], ["Ga", 0.8333, 0.4992, 0.0559], ["Ga", 0.001, 0.8364, 0.0546], ["Ga", 0.0018, 0.3344, 0.0556], ["N", 0.0, 0.5, 0.0686], ["N", 0.1667, 0.8333, 0.0686], ["N", 0.0, 0.0, 0.0686], ["N", 0.1667, 0.3333, 0.0686], ["N", 0.3333, 0.6667, 0.0686], ["N", 0.3333, 0.1667, 0.0686], ["N", 0.5, 0.5, 0.0686], ["N", 0.6667, 0.8333, 0.0686], ["N", 0.5, 0.0, 0.0686], ["N", 0.6667, 0.3333, 0.0686], ["N", 0.8333, 0.6667, 0.0686], ["N", 0.8333, 0.1667, 0.0686], ["Ga", 0.0, 0.5, 0.1101], ["Ga", 0.1667, 0.8333, 0.1101], ["Ga", 0.0, 0.0, 0.1101], ["Ga", 0.1667, 0.3333, 0.1101], ["Ga", 0.3333, 0.6667, 0.1101], ["Ga", 0.3333, 0.1667, 0.1101], ["Ga", 0.5, 0.5, 0.1101], ["Ga", 0.6667, 0.8333, 0.1101], ["Ga", 0.5, 0.0, 0.1101], ["Ga", 0.6667, 0.3333, 0.1101], ["Ga", 0.8333, 0.6667, 0.1101], ["Ga", 0.8333, 0.1667, 0.1101], ["N", 0.1667, 0.6667, 0.1237], ["N", 0.3333, 1.0, 0.1237], ["N", 0.1667, 0.1667, 0.1237], ["N", 0.3333, 0.5, 0.1237], ["N", 0.5, 0.8333, 0.1237], ["N", 0.5, 0.3333, 0.1237], ["N", 0.6667, 0.6667, 0.1237], ["N", 0.8333, 1.0, 0.1237], ["N", 0.6667, 0.1667, 0.1237], ["N", 0.8333, 0.5, 0.1237], ["N", 0.0, 0.8333, 0.1237], ["N", 1.0, 0.3333, 0.1237], ["Ga", 0.1667, 0.6667, 0.1652], ["Ga", 0.3333, 1.0, 0.1652], ["Ga", 0.1667, 0.1667, 0.1652], ["Ga", 0.3333, 0.5, 0.1652], ["Ga", 0.5, 0.8333, 0.1652], ["Ga", 0.5, 0.3333, 0.1652], ["Ga", 0.6667, 0.6667, 0.1652], ["Ga", 0.8333, 1.0, 0.1652], ["Ga", 0.6667, 0.1667, 0.1652], ["Ga", 0.8333, 0.5, 0.1652], ["Ga", 0.0, 0.8333, 0.1652], ["Ga", 1.0, 0.3333, 0.1652], ["N", 0.0, 0.5, 0.1787], ["N", 0.1667, 0.8333, 0.1787], ["N", 0.0, 0.0, 0.1787], ["N", 0.1667, 0.3333, 0.1787], ["N", 0.3333, 0.6667, 0.1787], ["N", 0.3333, 0.1667, 0.1787], ["N", 0.5, 0.5, 0.1787], ["N", 0.6667, 0.8333, 0.1787], ["N", 0.5, 0.0, 0.1787], ["N", 0.6667, 0.3333, 0.1787], ["N", 0.8333, 0.6667, 0.1787], ["N", 0.8333, 0.1667, 0.1787], ["Ga", 0.0, 0.5, 0.2202], ["Ga", 0.1667, 0.8333, 0.2202], ["Ga", 0.0, 0.0, 0.2202], ["Ga", 0.1667, 0.3333, 0.2202], ["Ga", 0.3333, 0.6667, 0.2202], ["Ga", 0.3333, 0.1667, 0.2202], ["Ga", 0.5, 0.5, 0.2202], ["Ga", 0.6667, 0.8333, 0.2202], ["Ga", 0.5, 0.0, 0.2202], ["Ga", 0.6667, 0.3333, 0.2202], ["Ga", 0.8333, 0.6667, 0.2202], ["Ga", 0.8333, 0.1667, 0.2202], ["N", 0.1667, 0.6667, 0.2338], ["N", 0.3333, 1.0, 0.2338], ["N", 0.1667, 0.1667, 0.2338], ["N", 0.3333, 0.5, 0.2338], ["N", 0.5, 0.8333, 0.2338], ["N", 0.5, 0.3333, 0.2338], ["N", 0.6667, 0.6667, 0.2338], ["N", 0.8333, 1.0, 0.2338], ["N", 0.6667, 0.1667, 0.2338], ["N", 0.8333, 0.5, 0.2338], ["N", 0.0, 0.8333, 0.2338], ["N", 1.0, 0.3333, 0.2338], ["H", 0.3333, 1.0, 0.2554], ["H", 0.1667, 0.1667, 0.2554], ["H", 0.3333, 0.5, 0.2554], ["H", 0.5, 0.8333, 0.2554], ["H", 0.6667, 0.6667, 0.2554], ["H", 0.6667, 0.1667, 0.2554], ["H", 0.8333, 0.5, 0.2554], ["H", 0.0, 0.8333, 0.2554], ["H", 1.0, 0.3333, 0.2554], ["O", 0.5065, 0.2007, 0.8894], ["Mg", 0.002, 0.2346, 0.7283], ["O", 0.0228, 0.314, 0.6758], ["Si", 0.4946, 0.8186, 0.8454], ["O", 0.0102, 0.2542, 0.8563], ["O", 0.3205, 0.527, 0.7081], ["O", 0.1313, 0.5325, 0.7409], ["Mg", 0.5475, 0.6491, 0.7714], ["Si", 0.8943, 0.0838, 0.7901], ["Si", 0.9448, 0.6205, 0.8423], ["O", 0.4648, 0.9432, 0.837], ["Si", 0.017, 0.6741, 0.9509], ["O", 0.2189, 0.4717, 0.8048], ["Si", 0.2708, 0.9023, 0.7092], ["O", 0.6599, 0.325, 0.6357], ["Si", 0.6637, 0.2239, 0.8917], ["Mg", 0.6952, 0.1782, 0.7594], ["Si", 0.9113, 0.2046, 0.8834], ["Si", 0.3111, 0.6361, 0.7986], ["O", 0.4064, 0.3143, 0.7076], ["O", 0.5808, 0.2763, 0.7445], ["Si", 0.4826, 0.2181, 0.7169], ["O", 0.5164, 0.021, 0.7819], ["O", 0.052, 0.1747, 0.8026], ["Mg", 0.354, 0.9573, 0.944], ["Si", 0.9712, 0.4702, 0.754], ["Si", 0.9967, 0.7514, 0.7428], ["O", 0.2798, 0.9736, 0.8072], ["O", 0.9758, 0.6447, 0.9178], ["O", 0.1585, 0.8156, 0.9613], ["Si", 0.6923, 0.358, 0.6687], ["O", 0.6778, 0.9022, 0.6344], ["O", 0.6368, 0.56, 0.7909], ["O", 0.1766, 0.199, 0.6808], ["Si", 0.0085, 0.017, 0.9199], ["O", 0.5526, 0.5546, 0.9604], ["O", 0.4504, 0.7052, 0.8197], ["O", 0.8145, 0.9299, 0.8053], ["O", 0.3226, 0.6521, 0.9655], ["O", 0.7531, 0.1678, 0.8734], ["O", 0.5716, 0.2303, 0.6881], ["Si", 0.3405, 0.405, 0.7253], ["Si", 0.4155, 0.2735, 0.8272], ["Mg", 0.3587, 0.2084, 0.9153], ["O", 0.8141, 0.172, 0.9651], ["O", 0.9647, 0.3283, 0.9079], ["Si", 0.7894, 0.8763, 0.8384], ["Mg", 0.3569, 0.2912, 0.6605], ["O", 0.6767, 0.3095, 0.964], ["Si", 0.0078, 0.4522, 0.6672], ["O", 0.8784, 0.7973, 0.7416], ["O", 0.9701, 0.4658, 0.7874], ["O", 0.6613, 0.1453, 0.9212], ["O", 0.4965, 0.6726, 0.9177], ["O", 0.747, 0.0926, 0.6767], ["Mg", 0.5401, 0.3882, 0.7694], ["O", 0.5013, 0.465, 0.6349], ["O", 0.9011, 0.6727, 0.8715], ["O", 0.3136, 0.7814, 0.719], ["O", 0.1708, 0.8595, 0.6307], ["O", 0.0877, 0.8098, 0.7715], ["Si", 0.6663, 0.975, 0.7008], ["Si", 0.5414, 0.7756, 0.6547], ["Mg", 0.9633, 0.4864, 0.8911], ["O", 0.8805, 0.6585, 0.9654], ["Si", 0.8083, 0.8949, 0.7406], ["O", 0.3821, 0.3048, 0.7956], ["O", 0.9242, 0.5831, 0.7419], ["O", 0.6207, 0.0258, 0.7281], ["O", 0.194, 0.3022, 0.7414], ["O", 0.9489, 0.0759, 0.6469], ["O", 0.9136, 0.0512, 0.7551], ["O", 0.7204, 0.7058, 0.8384], ["O", 0.9933, 0.0457, 0.9554], ["O", 0.2881, 0.2123, 0.8482], ["Mg", 0.5888, 0.4116, 0.8821], ["O", 0.788, 0.9343, 0.7082], ["O", 0.0405, 0.7649, 0.8258], ["Si", 0.084, 0.2244, 0.6591], ["O", 0.3823, 0.8468, 0.9183], ["O", 0.5062, 0.1927, 0.8222], ["O", 0.2224, 0.5736, 0.9154], ["O", 0.9272, 0.8502, 0.916], ["O", 0.1869, 0.3145, 0.6332], ["Mg", 0.2212, 0.3181, 0.7839], ["O", 0.3494, 0.1303, 0.9562], ["Si", 0.3824, 0.7155, 0.9059], ["O", 0.4611, 0.4826, 0.7483], ["Si", 0.7955, 0.0653, 0.6466], ["O", 0.7028, 0.6108, 0.9102], ["O", 0.7981, 0.523, 0.8264], ["O", 0.2272, 0.718, 0.8041], ["Si", 0.1582, 0.8153, 0.8015], ["O", 0.4108, 0.6927, 0.6342], ["O", 0.8094, 0.1867, 0.6271], ["Mg", 0.0169, 0.3859, 0.8204], ["O", 0.3883, 0.6811, 0.7684], ["O", 0.6664, 0.4879, 0.6768], ["O", 0.1277, 0.5793, 0.6862], ["O", 0.456, 0.9807, 0.6316], ["O", 0.5334, 0.8521, 0.6831], ["O", 0.7555, 0.3937, 0.891], ["Si", 0.6749, 0.56, 0.8232], ["O", 0.8116, 0.1657, 0.7908], ["Si", 0.1928, 0.5339, 0.9484], ["Si", 0.647, 0.5762, 0.6519], ["Si", 0.5469, 0.5623, 0.9261], ["O", 0.6584, 0.8264, 0.7551], ["O", 0.7861, 0.6563, 0.633], ["O", 0.3982, 0.7264, 0.8719], ["Si", 0.6696, 0.1671, 0.954], ["O", 0.1636, 0.0981, 0.9098], ["O", 0.3654, 0.0544, 0.7244], ["O", 0.8514, 0.4079, 0.6774], ["O", 0.8847, 0.315, 0.7395], ["O", 0.4578, 0.4113, 0.9116], ["Si", 0.3175, 0.9789, 0.6435], ["O", 0.304, 0.9456, 0.6767], ["O", 0.9182, 0.088, 0.9066], ["O", 0.1069, 0.8317, 0.717], ["O", 0.5435, 0.4308, 0.8415], ["O", 0.9304, 0.96, 0.8554], ["O", 0.148, 0.3755, 0.9597], ["Si", 0.8693, 0.6982, 0.9029], ["O", 0.659, 0.8874, 0.8521], ["O", 0.5349, 0.0229, 0.9663], ["O", 0.6084, 0.6849, 0.6662], ["O", 0.013, 0.5273, 0.8511], ["O", 0.0348, 0.4948, 0.6345], ["Mg", 0.0901, 0.1357, 0.8435], ["Si", 0.2277, 0.6059, 0.7137], ["Mg", 0.4979, 0.8747, 0.755], ["O", 0.0463, 0.5421, 0.9605], ["Si", 0.4482, 0.0324, 0.8111], ["Mg", 0.9729, 0.2219, 0.9401], ["O", 0.3341, 0.1348, 0.6352]]}, "structure_after_r2scan": {"lattice_angstrom": [[9.567, 5.524, 0.0], [-9.567, 5.524, 0.0], [0.0, 0.0, 47.178]], "sites_fractional": [["Ga", 0.0031, 0.4981, 0.597], ["Ga", 0.1648, 0.8308, 0.5931], ["Ga", 0.9999, 0.9991, 0.5904], ["Ga", 0.1656, 0.3324, 0.5948], ["Ga", 0.3418, 0.6705, 0.5972], ["Ga", 0.3344, 0.1609, 0.5957], ["Ga", 0.4945, 0.493, 0.596], ["Ga", 0.6654, 0.8373, 0.5934], ["Ga", 0.4964, 0.9997, 0.5936], ["Ga", 0.6657, 0.3289, 0.5976], ["Ga", 0.8255, 0.6607, 0.5957], ["Ga", 0.8315, 0.1724, 0.5898], ["N", 0.1709, 0.6647, 0.5824], ["N", 0.3298, 0.9985, 0.5791], ["N", 0.168, 0.1641, 0.5815], ["N", 0.3326, 0.4995, 0.5821], ["N", 0.5012, 0.8355, 0.5803], ["N", 0.4992, 0.3298, 0.5819], ["N", 0.66, 0.666, 0.5819], ["N", 0.8342, 0.0005, 0.5805], ["N", 0.6602, 0.1665, 0.5795], ["N", 0.8343, 0.4975, 0.5829], ["N", 0.9924, 0.8279, 0.5814], ["N", 0.0037, 0.3355, 0.58], ["Ga", 0.1678, 0.6656, 0.5407], ["Ga", 0.3334, 0.0006, 0.5391], ["Ga", 0.1686, 0.1675, 0.5396], ["Ga", 0.334, 0.5008, 0.5406], ["Ga", 0.4992, 0.8334, 0.5396], ["Ga", 0.5004, 0.3326, 0.5406], ["Ga", 0.6652, 0.666, 0.5402], ["Ga", 0.8327, 0.9995, 0.5387], ["Ga", 0.6639, 0.167, 0.5392], ["Ga", 0.8334, 0.4986, 0.541], ["Ga", 0.9988, 0.8314, 0.5395], ["Ga", 0.002, 0.3354, 0.5393], ["N", 0.0, 0.5, 0.5261], ["N", 0.1667, 0.8333, 0.5261], ["N", 0.0, 0.0, 0.5261], ["N", 0.1667, 0.3333, 0.5261], ["N", 0.3333, 0.6667, 0.5261], ["N", 0.3333, 0.1667, 0.5261], ["N", 0.5, 0.5, 0.5261], ["N", 0.6667, 0.8333, 0.5261], ["N", 0.5, 0.0, 0.5261], ["N", 0.6667, 0.3333, 0.5261], ["N", 0.8333, 0.6667, 0.5261], ["N", 0.8333, 0.1667, 0.5261], ["Ga", 0.0, 0.5, 0.4846], ["Ga", 0.1667, 0.8333, 0.4846], ["Ga", 0.0, 0.0, 0.4846], ["Ga", 0.1667, 0.3333, 0.4846], ["Ga", 0.3333, 0.6667, 0.4846], ["Ga", 0.3333, 0.1667, 0.4846], ["Ga", 0.5, 0.5, 0.4846], ["Ga", 0.6667, 0.8333, 0.4846], ["Ga", 0.5, 0.0, 0.4846], ["Ga", 0.6667, 0.3333, 0.4846], ["Ga", 0.8333, 0.6667, 0.4846], ["Ga", 0.8333, 0.1667, 0.4846], ["N", 0.1667, 0.6667, 0.471], ["N", 0.3333, 1.0, 0.471], ["N", 0.1667, 0.1667, 0.471], ["N", 0.3333, 0.5, 0.471], ["N", 0.5, 0.8333, 0.471], ["N", 0.5, 0.3333, 0.471], ["N", 0.6667, 0.6667, 0.471], ["N", 0.8333, 1.0, 0.471], ["N", 0.6667, 0.1667, 0.471], ["N", 0.8333, 0.5, 0.471], ["N", 0.0, 0.8333, 0.471], ["N", 1.0, 0.3333, 0.471], ["Ga", 0.1667, 0.6667, 0.4296], ["Ga", 0.3333, 1.0, 0.4296], ["Ga", 0.1667, 0.1667, 0.4296], ["Ga", 0.3333, 0.5, 0.4296], ["Ga", 0.5, 0.8333, 0.4296], ["Ga", 0.5, 0.3333, 0.4296], ["Ga", 0.6667, 0.6667, 0.4296], ["Ga", 0.8333, 1.0, 0.4296], ["Ga", 0.6667, 0.1667, 0.4296], ["Ga", 0.8333, 0.5, 0.4296], ["Ga", 0.0, 0.8333, 0.4296], ["Ga", 1.0, 0.3333, 0.4296], ["N", 0.0, 0.5, 0.416], ["N", 0.1667, 0.8333, 0.416], ["N", 0.0, 0.0, 0.416], ["N", 0.1667, 0.3333, 0.416], ["N", 0.3333, 0.6667, 0.416], ["N", 0.3333, 0.1667, 0.416], ["N", 0.5, 0.5, 0.416], ["N", 0.6667, 0.8333, 0.416], ["N", 0.5, 0.0, 0.416], ["N", 0.6667, 0.3333, 0.416], ["N", 0.8333, 0.6667, 0.416], ["N", 0.8333, 0.1667, 0.416], ["Ga", 0.0, 0.5, 0.3745], ["Ga", 0.1667, 0.8333, 0.3745], ["Ga", 0.0, 0.0, 0.3745], ["Ga", 0.1667, 0.3333, 0.3745], ["Ga", 0.3333, 0.6667, 0.3745], ["Ga", 0.3333, 0.1667, 0.3745], ["Ga", 0.5, 0.5, 0.3745], ["Ga", 0.6667, 0.8333, 0.3745], ["Ga", 0.5, 0.0, 0.3745], ["Ga", 0.6667, 0.3333, 0.3745], ["Ga", 0.8333, 0.6667, 0.3745], ["Ga", 0.8333, 0.1667, 0.3745], ["N", 0.1667, 0.6667, 0.3609], ["N", 0.3333, 1.0, 0.3609], ["N", 0.1667, 0.1667, 0.3609], ["N", 0.3333, 0.5, 0.3609], ["N", 0.5, 0.8333, 0.3609], ["N", 0.5, 0.3333, 0.3609], ["N", 0.6667, 0.6667, 0.3609], ["N", 0.8333, 1.0, 0.3609], ["N", 0.6667, 0.1667, 0.3609], ["N", 0.8333, 0.5, 0.3609], ["N", 0.0, 0.8333, 0.3609], ["N", 1.0, 0.3333, 0.3609], ["H", 0.3333, 1.0, 0.3393], ["H", 0.1667, 0.1667, 0.3393], ["H", 0.3333, 0.5, 0.3393], ["H", 0.5, 0.8333, 0.3393], ["H", 0.6667, 0.6667, 0.3393], ["H", 0.6667, 0.1667, 0.3393], ["H", 0.8333, 0.5, 0.3393], ["H", 0.0, 0.8333, 0.3393], ["H", 1.0, 0.3333, 0.3393], ["Ga", 0.0002, 0.5006, 0.0026], ["Ga", 0.1684, 0.8361, 0.0004], ["Ga", 0.0067, 0.0068, 0.9942], ["Ga", 0.1695, 0.3378, 0.9989], ["Ga", 0.3333, 0.6653, 0.0027], ["Ga", 0.3373, 0.163, 0.9951], ["Ga", 0.5024, 0.4998, 0.996], ["Ga", 0.6688, 0.8342, 0.006], ["Ga", 0.5016, 0.0031, 0.0032], ["Ga", 0.6667, 0.3334, 0.0006], ["Ga", 0.8381, 0.668, 0.0015], ["Ga", 0.8306, 0.1674, 0.0025], ["N", 0.166, 0.668, 0.015], ["N", 0.3327, 0.9972, 0.0146], ["N", 0.1689, 0.1698, 0.0107], ["N", 0.3378, 0.4982, 0.0134], ["N", 0.5015, 0.8327, 0.0144], ["N", 0.4993, 0.3345, 0.012], ["N", 0.6684, 0.6661, 0.0128], ["N", 0.8385, 0.0011, 0.0126], ["N", 0.6679, 0.1682, 0.0164], ["N", 0.8341, 0.4991, 0.0148], ["N", 0.003, 0.8424, 0.0126], ["N", 0.0014, 0.3341, 0.0138], ["Ga", 0.1663, 0.6677, 0.0557], ["Ga", 0.3325, 0.0003, 0.0551], ["Ga", 0.1675, 0.1667, 0.053], ["Ga", 0.3342, 0.4982, 0.0546], ["Ga", 0.4991, 0.8335, 0.0561], ["Ga", 0.4987, 0.3328, 0.0536], ["Ga", 0.6659, 0.664, 0.0552], ["Ga", 0.8366, 0.0015, 0.0551], ["Ga", 0.6668, 0.1676, 0.0563], ["Ga", 0.8329, 0.4989, 0.0556], ["Ga", 0.0012, 0.8362, 0.0542], ["Ga", 0.0011, 0.3339, 0.0553], ["N", 0.0, 0.5, 0.0686], ["N", 0.1667, 0.8333, 0.0686], ["N", 0.0, 0.0, 0.0686], ["N", 0.1667, 0.3333, 0.0686], ["N", 0.3333, 0.6667, 0.0686], ["N", 0.3333, 0.1667, 0.0686], ["N", 0.5, 0.5, 0.0686], ["N", 0.6667, 0.8333, 0.0686], ["N", 0.5, 0.0, 0.0686], ["N", 0.6667, 0.3333, 0.0686], ["N", 0.8333, 0.6667, 0.0686], ["N", 0.8333, 0.1667, 0.0686], ["Ga", 0.0, 0.5, 0.1101], ["Ga", 0.1667, 0.8333, 0.1101], ["Ga", 0.0, 0.0, 0.1101], ["Ga", 0.1667, 0.3333, 0.1101], ["Ga", 0.3333, 0.6667, 0.1101], ["Ga", 0.3333, 0.1667, 0.1101], ["Ga", 0.5, 0.5, 0.1101], ["Ga", 0.6667, 0.8333, 0.1101], ["Ga", 0.5, 0.0, 0.1101], ["Ga", 0.6667, 0.3333, 0.1101], ["Ga", 0.8333, 0.6667, 0.1101], ["Ga", 0.8333, 0.1667, 0.1101], ["N", 0.1667, 0.6667, 0.1237], ["N", 0.3333, 1.0, 0.1237], ["N", 0.1667, 0.1667, 0.1237], ["N", 0.3333, 0.5, 0.1237], ["N", 0.5, 0.8333, 0.1237], ["N", 0.5, 0.3333, 0.1237], ["N", 0.6667, 0.6667, 0.1237], ["N", 0.8333, 1.0, 0.1237], ["N", 0.6667, 0.1667, 0.1237], ["N", 0.8333, 0.5, 0.1237], ["N", 0.0, 0.8333, 0.1237], ["N", 1.0, 0.3333, 0.1237], ["Ga", 0.1667, 0.6667, 0.1652], ["Ga", 0.3333, 1.0, 0.1652], ["Ga", 0.1667, 0.1667, 0.1652], ["Ga", 0.3333, 0.5, 0.1652], ["Ga", 0.5, 0.8333, 0.1652], ["Ga", 0.5, 0.3333, 0.1652], ["Ga", 0.6667, 0.6667, 0.1652], ["Ga", 0.8333, 1.0, 0.1652], ["Ga", 0.6667, 0.1667, 0.1652], ["Ga", 0.8333, 0.5, 0.1652], ["Ga", 0.0, 0.8333, 0.1652], ["Ga", 1.0, 0.3333, 0.1652], ["N", 0.0, 0.5, 0.1787], ["N", 0.1667, 0.8333, 0.1787], ["N", 0.0, 0.0, 0.1787], ["N", 0.1667, 0.3333, 0.1787], ["N", 0.3333, 0.6667, 0.1787], ["N", 0.3333, 0.1667, 0.1787], ["N", 0.5, 0.5, 0.1787], ["N", 0.6667, 0.8333, 0.1787], ["N", 0.5, 0.0, 0.1787], ["N", 0.6667, 0.3333, 0.1787], ["N", 0.8333, 0.6667, 0.1787], ["N", 0.8333, 0.1667, 0.1787], ["Ga", 0.0, 0.5, 0.2202], ["Ga", 0.1667, 0.8333, 0.2202], ["Ga", 0.0, 0.0, 0.2202], ["Ga", 0.1667, 0.3333, 0.2202], ["Ga", 0.3333, 0.6667, 0.2202], ["Ga", 0.3333, 0.1667, 0.2202], ["Ga", 0.5, 0.5, 0.2202], ["Ga", 0.6667, 0.8333, 0.2202], ["Ga", 0.5, 0.0, 0.2202], ["Ga", 0.6667, 0.3333, 0.2202], ["Ga", 0.8333, 0.6667, 0.2202], ["Ga", 0.8333, 0.1667, 0.2202], ["N", 0.1667, 0.6667, 0.2338], ["N", 0.3333, 1.0, 0.2338], ["N", 0.1667, 0.1667, 0.2338], ["N", 0.3333, 0.5, 0.2338], ["N", 0.5, 0.8333, 0.2338], ["N", 0.5, 0.3333, 0.2338], ["N", 0.6667, 0.6667, 0.2338], ["N", 0.8333, 1.0, 0.2338], ["N", 0.6667, 0.1667, 0.2338], ["N", 0.8333, 0.5, 0.2338], ["N", 0.0, 0.8333, 0.2338], ["N", 1.0, 0.3333, 0.2338], ["H", 0.3333, 1.0, 0.2554], ["H", 0.1667, 0.1667, 0.2554], ["H", 0.3333, 0.5, 0.2554], ["H", 0.5, 0.8333, 0.2554], ["H", 0.6667, 0.6667, 0.2554], ["H", 0.6667, 0.1667, 0.2554], ["H", 0.8333, 0.5, 0.2554], ["H", 0.0, 0.8333, 0.2554], ["H", 1.0, 0.3333, 0.2554], ["O", 0.5154, 0.1982, 0.8827], ["Mg", 0.9761, 0.2084, 0.7282], ["O", 0.0173, 0.3037, 0.6748], ["Si", 0.4653, 0.7918, 0.8455], ["O", 0.0132, 0.241, 0.8553], ["O", 0.3093, 0.5081, 0.7092], ["O", 0.1176, 0.5195, 0.7409], ["Mg", 0.5324, 0.6248, 0.7693], ["Si", 0.8872, 0.0654, 0.7913], ["Si", 0.935, 0.6129, 0.8422], ["O", 0.4373, 0.9164, 0.836], ["Si", 0.0086, 0.666, 0.9506], ["O", 0.1871, 0.4455, 0.8006], ["Si", 0.2675, 0.8893, 0.7088], ["O", 0.6548, 0.3167, 0.6359], ["Si", 0.6678, 0.2167, 0.8896], ["Mg", 0.6927, 0.1697, 0.7612], ["Si", 0.9164, 0.1947, 0.8826], ["Si", 0.2886, 0.6116, 0.7972], ["O", 0.3986, 0.2999, 0.7082], ["O", 0.5704, 0.2615, 0.7458], ["Si", 0.477, 0.2056, 0.7175], ["O", 0.5195, 0.0072, 0.7824], ["O", 0.0471, 0.1309, 0.8016], ["Mg", 0.3419, 0.9619, 0.9415], ["Si", 0.9535, 0.4593, 0.7518], ["Si", 0.9864, 0.7387, 0.7398], ["O", 0.2696, 0.9549, 0.803], ["O", 0.9694, 0.6367, 0.9173], ["O", 0.1501, 0.8069, 0.9606], ["Si", 0.6885, 0.3494, 0.669], ["O", 0.6778, 0.8986, 0.6344], ["O", 0.6208, 0.5378, 0.7904], ["O", 0.1778, 0.1925, 0.6794], ["Si", 0.0106, 0.002, 0.9204], ["O", 0.5316, 0.5256, 0.9582], ["O", 0.4154, 0.672, 0.8211], ["O", 0.7823, 0.9125, 0.8052], ["O", 0.3144, 0.6416, 0.9652], ["O", 0.7567, 0.1546, 0.873], ["O", 0.5674, 0.2226, 0.6885], ["Si", 0.3183, 0.378, 0.7256], ["Si", 0.4058, 0.2527, 0.8289], ["Mg", 0.3346, 0.1945, 0.8927], ["O", 0.8074, 0.1614, 0.9637], ["O", 0.9652, 0.3167, 0.9072], ["Si", 0.7627, 0.8576, 0.8384], ["Mg", 0.3614, 0.2852, 0.6615], ["O", 0.6792, 0.3075, 0.9633], ["Si", 0.0049, 0.4438, 0.667], ["O", 0.8718, 0.789, 0.7376], ["O", 0.9368, 0.459, 0.7849], ["O", 0.6488, 0.1391, 0.9199], ["O", 0.4797, 0.6525, 0.9167], ["O", 0.74, 0.0891, 0.6761], ["Mg", 0.5151, 0.3579, 0.7718], ["O", 0.5001, 0.4613, 0.6348], ["O", 0.8943, 0.6711, 0.871], ["O", 0.3087, 0.7676, 0.7191], ["O", 0.1701, 0.8573, 0.6305], ["O", 0.0674, 0.7915, 0.7695], ["Si", 0.6618, 0.9728, 0.7007], ["Si", 0.5423, 0.7715, 0.6547], ["Mg", 0.9737, 0.4807, 0.8907], ["O", 0.8717, 0.6505, 0.9648], ["Si", 0.7969, 0.8811, 0.739], ["O", 0.3588, 0.2801, 0.7986], ["O", 0.9129, 0.5712, 0.7367], ["O", 0.614, 0.0179, 0.7284], ["O", 0.1677, 0.272, 0.7396], ["O", 0.9475, 0.0705, 0.6461], ["O", 0.8898, 0.0318, 0.7561], ["O", 0.6979, 0.6877, 0.8376], ["O", 0.9972, 0.0405, 0.9551], ["O", 0.2812, 0.1859, 0.8518], ["Mg", 0.6048, 0.4132, 0.8819], ["O", 0.7913, 0.9426, 0.7077], ["O", 0.0294, 0.7543, 0.8245], ["Si", 0.084, 0.2191, 0.6584], ["O", 0.3769, 0.8387, 0.9198], ["O", 0.4928, 0.1717, 0.8211], ["O", 0.2063, 0.5653, 0.9157], ["O", 0.908, 0.8353, 0.9171], ["O", 0.1839, 0.3113, 0.6324], ["Mg", 0.2041, 0.2938, 0.7827], ["O", 0.3292, 0.1132, 0.9597], ["Si", 0.3692, 0.7046, 0.9067], ["O", 0.4247, 0.4441, 0.7515], ["Si", 0.7948, 0.062, 0.6467], ["O", 0.6912, 0.5927, 0.9092], ["O", 0.7854, 0.5123, 0.8275], ["O", 0.2044, 0.6946, 0.8006], ["Si", 0.1416, 0.7968, 0.7991], ["O", 0.4145, 0.6884, 0.6335], ["O", 0.8086, 0.1825, 0.6269], ["Mg", 0.9837, 0.3684, 0.8158], ["O", 0.3793, 0.6651, 0.7684], ["O", 0.6611, 0.479, 0.6769], ["O", 0.126, 0.5684, 0.686], ["O", 0.4546, 0.9744, 0.631], ["O", 0.5317, 0.8466, 0.683], ["O", 0.7644, 0.3864, 0.8903], ["Si", 0.6591, 0.5432, 0.8229], ["O", 0.8349, 0.1763, 0.7934], ["Si", 0.1818, 0.5247, 0.9489], ["Si", 0.6457, 0.5705, 0.6521], ["Si", 0.5283, 0.5388, 0.9239], ["O", 0.6411, 0.7981, 0.7506], ["O", 0.7839, 0.6489, 0.633], ["O", 0.3709, 0.7093, 0.8727], ["Si", 0.6639, 0.1617, 0.9528], ["O", 0.1631, 0.0549, 0.9094], ["O", 0.3597, 0.0412, 0.7242], ["O", 0.8484, 0.4004, 0.677], ["O", 0.8703, 0.3009, 0.7384], ["O", 0.4464, 0.3945, 0.9065], ["Si", 0.3176, 0.9733, 0.6437], ["O", 0.3066, 0.9341, 0.6764], ["O", 0.9335, 0.0832, 0.9058], ["O", 0.1029, 0.8205, 0.7151], ["O", 0.5312, 0.4114, 0.8416], ["O", 0.9059, 0.9426, 0.8546], ["O", 0.1398, 0.367, 0.9598], ["Si", 0.8595, 0.687, 0.9029], ["O", 0.6298, 0.8621, 0.8524], ["O", 0.5275, 0.0208, 0.9652], ["O", 0.6094, 0.6811, 0.6663], ["O", 0.003, 0.5185, 0.85], ["O", 0.033, 0.4891, 0.6343], ["Mg", 0.0758, 0.1104, 0.8425], ["Si", 0.2195, 0.5909, 0.7144], ["Mg", 0.4898, 0.8585, 0.7543], ["O", 0.0372, 0.5337, 0.9607], ["Si", 0.4351, 0.0114, 0.8099], ["Mg", 0.9703, 0.21, 0.9397], ["O", 0.3355, 0.1301, 0.6353]]}, "definitions": "The barrier for holes is the channel's valence edge less the insulator's, and that for electrons is the insulator's conduction edge less the channel's. By our own rule, the glass's valence edge passes over one filled level for every 20 anions, which in oxides usually puts it 0.2 to 0.7 eV under the highest, and with nitrogen can put it further. Its conduction edge passes over up to as many empty levels that are spread over fewer than ten atoms.", "run_times": ["r²SCAN and HSE06 on the channel's crystal (4 atoms): 11 s on 16 vCPUs (Intel Xeon).", "melt, quench and vibrations of the glass with PET-MAD, 6 runs (119 atoms): 2,478 to 2,575 s each on 4 vCPUs (AMD EPYC).", "r²SCAN relaxation of the glass in the DFT code, 6 runs (119 atoms): 84 to 289 s each on 16 vCPUs (AMD EPYC).", "levels of the glass in the DFT code, once with HSE06 and twice with dielectric-dependent PBE0, 6 runs (119 atoms): 257 to 471 s each on 16 vCPUs (AMD EPYC, Intel Xeon).", "melt and quench of the insulator on the channel with PET-MAD, 10 runs (304 atoms): 686 to 1,648 s each on 16 vCPUs (AMD EPYC, Intel Xeon).", "r²SCAN relaxation of the stack in the DFT code, 10 runs (394 atoms): 387 to 840 s each on 16 vCPUs (Intel Xeon)."]}